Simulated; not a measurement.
{"formula": "Sr2RhZrO6", "space_group": "Fm-3m", "property": "orbital make-up of the electronic states", "method": {"name": "r²SCAN, with Löwdin's projections of the states", "program": "our DFT code", "known_error": "In our tests on 61 crystals, our DFT code and VASP agreed within 0.05 eV on a centre and 1 point on a share nine times in ten, but another choice of orbitals often changes a share by 10 to 60% of itself, and typically moves a centre by 0.1 eV, or by 0.3 for an early metal's d and 0.7 for a metal's p."}, "notes": ["Our DFT code projects the states on free atoms' orbitals, made orthogonal by Löwdin's method, and our own script averages over energy, so counts and shares are approximate.", "A shell's centre is the mean energy of the middle 80% of its filled states, over all its element's atoms, and its marks are the means around their 10% and 90% points. Its count includes its share of the bonds, so a formally empty shell has one too.", "What a shell has below the lowest energy that is counted, as in the 2s bands of N, O and F, is left out, so its count can be short.", "Energies are from the Fermi level, and states are counted down to −12 eV. A shell may have gaps between its marks, so its centre is a mean and needn't be a level. Weight in a distant band can pull a mark far out, and the centre too.", "Densities of states are of both spins, and are converged to about 5%, except beside narrow peaks and in dips. Those at the Fermi level are averaged over about 0.1 eV, so beside a steep edge they take in its tail.", "The rest of the states lies in shells that aren't named, such as most elements' outer s, or in no orbital, as between the atoms. Most metals' empty p shells aren't projected on, so their neighbours' counts and shares take in part of that weight.", "The empty d shell of Sr is projected on for the shares, and not for the counts.", "The d shell of Sr is wide enough to take in part of the neighbours' states, so its weight at the Fermi level can be too high.", "The remaining notes are on the crystal's structure and ground state.", "Without a U, r²SCAN can turn an insulating oxide or halide with moments into a metal.", "r²SCAN can give a metal moments that are too large, or that the real one lacks, and can choose the wrong order."], "caution": "The crystal's structure or ground state is in some doubt; see the notes after the results.", "values": {"filled_shells": {"Rh 4d": {"electrons_per_atom": 6.9, "centre_eV": -3.56, "lower_mark_eV": -6.2, "upper_mark_eV": -0.3}, "Zr 4d": {"electrons_per_atom": 2.0, "centre_eV": -4.27, "lower_mark_eV": -6.2, "upper_mark_eV": -1.9}, "O 2p": {"electrons_per_atom": 5.0, "centre_eV": -3.37, "lower_mark_eV": -5.7, "upper_mark_eV": -1.4}}, "states_at_the_fermi_level_per_eV_per_atom": 0.32, "mean_states_per_eV_per_atom_in_ranges_from_the_fermi_level": {"−1.5 to 0 eV": 0.38, "−0.3 to 0 eV": 0.43, "0 to 0.3 eV": 0.28, "0 to 1.5 eV": 0.067}, "shares_at_the_fermi_level_percent": {"Rh 4d": 55, "O 2p": 39, "Sr 4d": 3, "Zr 4d": 1, "the rest": 2}, "states_at_the_fermi_level_per_eV_per_atom_of_its_element": {"Sr 4d": 0.046, "Rh 4d": 1.78, "Zr 4d": 0.025, "O 2p": 0.21}}, "structure": {"cell": {"a": 8.045}, "sites": [["Sr", "8c", 0.25, 0.25, 0.25], ["Rh", "4a", 0, 0, 0], ["Zr", "4b", 0.5, 0.5, 0.5], ["O", "24e", 0.2446, 0, 0]], "relaxed_in": "r²SCAN", "starting_structure": "a calculated one from the Alexandria database"}, "ground_state": {"method": "r²SCAN", "program": "our DFT code", "energy_above_hull_meV_per_atom": 9, "magnetic_order": "ferromagnetic"}, "notes_on_the_results": {"notes": ["Within 1.5 eV of the Fermi level the density of states, per eV and atom and averaged over about 0.1 eV, is highest (0.52) at −0.30 eV. It stays above half of that from −0.97 to +0.23 eV. Within 1.5 eV of the Fermi level it is lowest (0.000) at +1.25 eV.", "The remaining notes are on the crystal's structure and ground state.", "The crystal lies 9 meV per atom above another structure of this formula, one built by analogy with a form of Sr₂ZrVO₆, in space group P-1.", "The Rh ions lie on a symmetry axis and, by a rough count from the net moment, may have their d level partly filled. Uniform strains that split it led to no clearly lower state, but no run started from a Jahn–Teller distortion that alternates from ion to ion. So r²SCAN could have missed a gap that needs such a distortion, or an order of the orbitals or charges.", "The ground state leaves out spin–orbit coupling, which is strong on Rh, and can change or remove the moments, and with them the order and any gap."]}, "run_times": {"this_property": ["Our DFT code, r²SCAN single point with density of states, 2 runs (10 atoms, 8×8×8 k-mesh, 14×14×14 k-mesh for the density of states, spin-polarised): 17 to 24 s each on 16 vCPUs (Intel Xeon).", "Of these, the runs added for the analysis of the shells (methods run: r²SCAN) used 6.4 vCPU-minutes.", "Of these, the runs added for the analysis of the Fermi level (methods run: r²SCAN) used 4.5 vCPU-minutes.", "A calculation may also rest on runs that weren't added for it."]}}